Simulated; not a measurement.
{"formula": "NaBr", "space_group": "Fm-3m", "property": "the electronic and static permittivities, Born charges and optical vibrations at Γ", "method": {"name": "the dielectric response, starting from the crystal as relaxed in revPBE+D3", "program": "our DFT code", "run_in": "revPBE+D3", "as_run": ["Our DFT code calculated the response to a field and the vibrations at Γ by perturbation theory in revPBE+D3, for the relaxed crystal."], "by_quantity": ["birefringence: revPBE+D3, of the electrons alone, at long wavelengths; in size", "refractive index: revPBE+D3, of the electrons alone, at long wavelengths"], "in_general": "Perturbation theory gives the electronic permittivity and, except in most magnets, the Born charges. Where it can't take the ground state's functional, another stands in. Harmonic vibrations give the ions' part. Against measurements, r²SCAN's electronic permittivity was typically 5% off (HSE06's 2%), at worst 31% high or 66% low, and the top frequency 3%. Across 120 crystals, r²SCAN's static permittivity was typically 4% off below 20, and 21% above. Our DFT code gives the electrons' response and force constants. A repeat uses VASP. Our own scripts take slopes where runs give only forces or Berry phases, impose symmetry and sum rules, find the modes, and apply Gonze and Lee's formulas."}, "notes": ["Our DFT code calculated the response to a field and the vibrations at Γ by perturbation theory in revPBE+D3, for the relaxed crystal."], "structure": {"cell": {"a": 5.893}, "sites": [["Na", "4a", 0, 0, 0], ["Br", "4b", 0.5, 0.5, 0.5]], "relaxed_in": "revPBE+D3", "starting_structure": "a measured one from the Crystallography Open Database"}, "values": {"electronic_permittivity": 2.86, "static_permittivity": 5.8, "refractive_index": 1.69, "birefringence": 0, "lowest_optical_vibration_at_Γ_in_cm⁻¹": 151, "highest_vibration_at_Γ_without_the_longitudinal_shift_in_cm⁻¹": 151, "highest_vibration_at_Γ_with_the_longitudinal_shift_in_cm⁻¹": 216}, "notes_on_the_results": {"notes": ["Electronic permittivity ε∞, with the ions held: 2.86. Well below the gap and above the vibrations, the mean gives a refractive index of 1.690.", "Born charges in e, as means over directions: Na +1.12, Br −1.12.", "Static permittivity, with the ions free and the cell held: 5.81. The ions' part comes from the vibration at 151 cm⁻¹, whose kinetic energy is 78% Na and 22% Br.", "Optical vibrations at Γ, without the longitudinal shift, in cm⁻¹: 151* (×3). Those marked * are infrared-active. With the field that a long polar wave brings, the highest frequency in any direction is 216 cm⁻¹."]}, "run_times": {"this_calculation": ["Our DFT code, revPBE+D3 DFPT Γ-point phonons, permittivity and Born charges with their ground state (2 atoms, 6×6×6 k-mesh, 6×6×6 k-mesh for the field's response in a reduced basis): 17 s on 4 vCPUs (Intel Xeon)."]}}